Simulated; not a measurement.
{"formula": "Li6NiBr8", "space_group": "Fm-3m", "property": "electric field gradients and quadrupole couplings", "method": {"name": "r²SCAN+U (U = 2.4 eV on Ni)", "program": "our DFT code", "known_error": "In our tests on 74 crystals, none a known magnet or with a U, 83 quadrupole couplings lay typically 10% from the measured ones, but small ones can be far off, and in four salts with nearly degenerate d orbitals Fe's Mössbauer splittings were mostly 1.6 to 3 times too large."}, "notes": ["The gradients are for atoms at rest. Vzz is the tensor's principal value of largest size. A coupling is the size of eQVzz/h, for the isotope's tabulated quadrupole moment Q (Stone, IAEA, INDC(NDS)-0833, 2021). A site's number counts its element's sites in the structure's order.", "The gradient at Ni is less sure than the known error says. In our repeats of gradients over 0.3 × 10²¹ V/m² that passed our other checks, our DFT code's and VASP's sizes differed by over a quarter at 17 of 48 sites of Ni and 12 of 44 of Ir, against 4% of all others.", "The gradients are those of the magnetic state, whose order, uneven filling of the orbitals or slight distortion can give a site a gradient or an asymmetry that the structure's symmetry forbids. Where it makes a site's atoms differ, the largest is given. An NQR line leaves out the hyperfine field of that order, which would split it.", "The remaining notes are on the crystal's structure and ground state.", "In our tests on five chlorides and bromides, the gap in r²SCAN with a U was up to 1.5 eV too narrow.", "r²SCAN+U can choose the wrong magnetic order, or give one to a crystal that really has none."], "values": {"sites": {"Li": {"Vzz_1e21_V_per_m2": 0.0}, "Ni": {"Vzz_1e21_V_per_m2": -0.024, "asymmetry": 0.0, "isotope": "61Ni", "quadrupole_coupling_size_MHz": 0.094, "highest_NQR_line_MHz": 0.047}, "Br1": {"Vzz_1e21_V_per_m2": 0.0}, "Br2": {"Vzz_1e21_V_per_m2": 9.51, "asymmetry": 0.0, "Vzz_axis": "along ⟨100⟩ (towards a neighbouring Ni)", "isotope": "79Br", "quadrupole_coupling_size_MHz": 71.0, "highest_NQR_line_MHz": 35.5}}}, "structure": {"cell": {"a": 10.906}, "sites": [["Li", "24d", 0, 0.25, 0.25], ["Ni", "4a", 0, 0, 0], ["Br", "8c", 0.25, 0.25, 0.25], ["Br", "24e", 0.2374, 0, 0]], "relaxed_in": "r²SCAN+U (U = 2.4 eV on Ni)", "starting_structure": "a calculated one, made by putting other elements into a structure from the Materials Project or the Crystallography Open Database and relaxing it with the learned potential PET-OMat"}, "ground_state": {"method": "r²SCAN+U", "program": "our DFT code", "energy_above_hull_meV_per_atom": 8, "magnetic_order": "antiferromagnetic"}, "notes_on_the_results": {"notes": ["By Löwdin's projections, Br2's p orbital along the axis of Vzz holds 1.83 electrons, and the two across it 1.92 each on average. These counts move charge from anions to cations, so they compare only between sites with like neighbours, and to about 0.03 electron. In our tests an imbalance of under 0.2 electron followed the gradient poorly.", "At Li, Vzz is under 0.005 in size, and is counted as zero."]}, "run_times": {"this_property": ["Our DFT code, r²SCAN+U single point with electric field gradients (30 atoms, 64 k-points, spin-polarised): 20 s on 16 vCPUs (Intel Xeon).", "Our DFT code, r²SCAN+U single point (30 atoms, 64 k-points, spin-polarised): 21 s on 16 vCPUs (Intel Xeon).", "Together these used 11 vCPU-minutes."]}}